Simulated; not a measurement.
{"formula": "Sr2RhPt3Sb4", "space_group": "P-4m2", "property": "relaxed structure and formation energy", "method": {"name": "r²SCAN", "program": "our DFT code", "known_error": "On compounds other than oxides and halides in our tests, it missed measured formation enthalpies by 0.06 eV per atom and volumes by 1.6% on average. Its competing phases and elements may have used any of our builds. Put on one zero, their energies agreed within 0.13 meV per atom in nine of ten, but about one magnetic run in fifty ended in another state."}, "notes": ["A learned potential took the relaxation's first steps, and DFT finished it. No distortion of lower symmetry was looked for, except any that an order of spins or orbitals brings, so the crystal may be unstable against one.", "The values with spin–orbit coupling rest on a further run, with no atom moved. All the others leave it out. In our tests on six compounds, our DFT code and VASP differed by 0.01 eV per atom on average in the coupling's effect on the formation energy.", "The hull is built from a list of measured and predicted phases of these elements, in the same method. Most of those were relaxed by a learned potential and then loosely by DFT, which in a few left the potential's cell as it was.", "In our tests the cohesive energies of 22 transition metals missed by 0.4 eV per atom on average, and a compound carries its elements' errors in proportion.", "The states at the Fermi level are averaged over about 0.1 eV.", "A label such as Pt1 counts that element's sites, in the structure's order.", "The formation energy is relative to fcc Sr (ferromagnetic in r²SCAN, unlike the real metal; the moments lower that metal by about 8 meV per Sr atom), fcc Rh, fcc Pt and rhombohedral Sb.", "Our list of phases has no other structure of this formula, so none was compared."], "values": {"formation_energy_eV_per_atom": -0.828, "energy_above_hull_meV_per_atom": 28, "cohesive_energy_eV_per_atom": 4.45, "band_gap_eV": 0.0, "states_at_fermi_level_per_eV_per_atom": 0.57, "unenhanced_sommerfeld_coefficient_mJ_per_K2_per_mol_of_atoms": 1.34, "density_g_per_cm3": 9.69, "volume_Å3_per_atom": 23.14, "magnetic_order": "none", "formation_energy_with_spin_orbit_eV_per_atom": -0.805, "band_gap_with_spin_orbit_eV": 0.0, "states_at_fermi_level_with_spin_orbit_per_eV_per_atom": 0.56, "dimensions_of_bonding": 3, "is_polar": false, "nearest_neighbours_Å": {"Pt–Sb": 2.65, "Rh–Sb": 2.67, "Sr–Rh": 3.48}, "neighbours": {"Sr": "2 Rh at 3.48 Å, 6 Pt (2 at 3.48 and 4 at 3.59 Å) and 8 Sb (4 at 3.55 and 4 at 3.57 Å) [1 more Sb at 3.85 Å]", "Rh": "4 Sb at 2.67 Å, 4 Pt at 3.31 Å and 4 Sr at 3.48 Å", "Pt1": "4 Sb at 2.67 Å, 4 Rh at 3.31 Å and 4 Sr at 3.48 Å", "Pt2": "5 Sb (1 at 2.65 and 4 at 2.69 Å) and 4 Sr at 3.59 Å", "Sb1 and Sb2": "4 Pt at 2.69 Å, 4 Sb at 3.31 Å and 4 Sr at 3.57 Å [distorted cuboctahedron]", "Sb3": "3 Pt (1 at 2.65 and 2 at 2.67 Å), 2 Rh at 2.67 Å and 4 Sr at 3.55 Å [1 more Sr at 3.85 Å]"}, "lowest_mixture_of_other_formulas": [{"formula": "SrPtSb", "space_group": "I4_1md", "share_of_atoms": 0.485, "formation_energy_eV_per_atom": -1.09, "structure_is_from": "Alexandria"}, {"formula": "SrPt4Sb6", "space_group": "C2/c", "share_of_atoms": 0.254, "formation_energy_eV_per_atom": -0.691, "structure_is_by_analogy": true}, {"formula": "RhSb", "space_group": "Pnma", "share_of_atoms": 0.2, "formation_energy_eV_per_atom": -0.524, "structure_is_from": "the Materials Project"}, {"formula": "SrPt3", "space_group": "R-3m", "share_of_atoms": 0.061, "formation_energy_eV_per_atom": -0.782, "structure_is_from": "OQMD"}], "energy_above_that_mixture_meV_per_atom": 28}, "structure": {"cell": {"a": 4.688, "c": 10.528}, "sites": [["Sr", "2g", 0, 0.5, 0.2437], ["Rh", "1a", 0, 0, 0], ["Pt", "1b", 0.5, 0.5, 0], ["Pt", "2g", 0, 0.5, 0.6261], ["Sb", "1c", 0.5, 0.5, 0.5], ["Sb", "1d", 0, 0, 0.5], ["Sb", "2g", 0, 0.5, 0.8779]], "relaxed_in": "r²SCAN", "before_relaxation": {"source": "a calculated one from the Alexandria database", "space_group": "P-4m2", "cell": {"a": 4.722, "c": 10.605}, "sites": [["Sr", "2g", 0, 0.5, 0.2423], ["Rh", "1a", 0, 0, 0], ["Pt", "1b", 0.5, 0.5, 0], ["Pt", "2g", 0, 0.5, 0.6279], ["Sb", "1c", 0.5, 0.5, 0.5], ["Sb", "1d", 0, 0, 0.5], ["Sb", "2g", 0, 0.5, 0.8783]]}}, "notes_on_the_results": {"notes": ["No lower state came from starting with parallel or opposed spins."]}, "run_times": {"relaxation_and_ground_state": ["The learned potential PET-MAD, first guess at the structure, which DFT may not use (10 atoms): 11 s on 4 vCPUs (AMD EPYC).", "Our DFT code, r²SCAN single point, 6 runs (10 atoms): from 13 s (144 k-points, light settings) to 27 s (384 k-points) on 4 vCPUs (AMD EPYC), summing to 2.1 min.", "Our DFT code, r²SCAN single point, 3 runs (20 atoms, 72 k-points, spin-polarised, light settings): 15 to 28 s each on 16 vCPUs (AMD EPYC), summing to 62 s.", "Our DFT code, r²SCAN relaxation, 2 runs (10 atoms): 13 s (192 k-points, 4 steps) and 16 s (384 k-points, 5 steps) on 16 vCPUs (AMD EPYC).", "Our DFT code, r²SCAN single point with band energies (10 atoms, 196 k-points, bands at 121 k-points): 21 s on 16 vCPUs (AMD EPYC).", "Our DFT code, r²SCAN single point with density of states (10 atoms, 72 k-points, 576-point k-mesh for the density of states): 28 s on 4 vCPUs (AMD EPYC).", "Our DFT code, r²SCAN+SOC single point with density of states (10 atoms, 72 k-points, 576-point k-mesh for the density of states): 29 s on 16 vCPUs (AMD EPYC).", "Together these used 49 vCPU-minutes."]}}